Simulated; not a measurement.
{"formula": "SrMg5Bi4", "space_group": "P-3m1", "property": "Seebeck coefficient against doping and temperature", "of": {"carriers": "holes"}, "method": {"name": "Boltzmann equation at a constant relaxation time, on r²SCAN's bands with spin–orbit coupling and without rVV10", "program": "The DFT code and BoltzTraP2 26.3.1", "known_error": "In our tests on six undoped semimetals at 300 K, it had the wrong sign in four, and missed the measured coefficients by 9 to 177 μV/K. In later tests with the DFT code on ScAs and WSi₂, whose bands overlap by over 1 eV, it had the right signs, and missed their small coefficients by up to 7 μV/K. In our tests on 18 doped crystals with gaps under 1 eV in r²SCAN, it missed 76 measured coefficients by 24 μV/K in the median, and nine in ten by under 100. Our checks add no k-points between the lines that a note describes, so a value can occasionally be off by several times what they show, above all where many bands cross near an edge, as in a supercell."}, "notes": ["Each mass is that of one parabolic band with as many holes and the same conductivity or Seebeck coefficient. Those are of the holes alone, and count the undoped crystal's own among them.", "The values without an axis are for grains of all orientations side by side.", "While one sign of carrier conducts, the coefficient depends on how the relaxation time changes with energy, and not on its length. The second set of values has scattering in proportion to the density of states, which in doped crystals missed measurements by more, nearly always falling short, and sometimes had the wrong sign.", "Doping only moves the Fermi level in the static crystal's bands, which is crude at 10²¹ per cm³. Phonon drag and polarons are left out, and whether the crystal can be so doped or so heated isn't calculated.", "The remaining notes are on the crystal's structure and ground state.", "Without spin–orbit coupling, the gap in r²SCAN+rVV10 of a compound of Pb, Bi or Po can be far wider than the real one, as it is in PbTe and Bi₂Te₃.", "With spin–orbit coupling a gap in r²SCAN+rVV10 is usually too narrow, so it needn't be nearer the real one than the gap without."], "caution": "Some of these results are doubtful; see the notes after them.", "values": {"net_doping_per_cm3": [1e+18, 1e+19, 1e+20, 1e+21], "seebeck_coefficient_microvolt_per_K": {"300 K": [-22, 131, 75, null], "600 K": [-81, -31, 116, null], "900 K": [-80, -62, 81, null]}, "seebeck_coefficient_with_scattering_by_density_of_states_microvolt_per_K": {"300 K": [89, 62, 36, null], "600 K": [25, 41, 63, null], "900 K": [-6, 3, 57, null]}, "seebeck_coefficient_by_axis_microvolt_per_K": {"a": {"300 K": [-195, 118, 92, null], "600 K": [-165, -116, 127, null], "900 K": [-140, -123, 55, null]}, "c": {"300 K": [150, 138, 58, null], "600 K": [99, 116, 104, null], "900 K": [93, 101, 122, null]}}, "conductivity_over_relaxation_time_1e18_per_ohm_m_s": {"300 K": [0.53, 0.95, 5.6, null], "600 K": [2.7, 2.6, 5.7, null], "900 K": [5.9, 5.8, 6.8, null]}, "conductivity_over_relaxation_time_by_axis_1e18_per_ohm_m_s": {"a": {"300 K": [0.4, 0.49, 4.3, null], "600 K": [2.7, 2.5, 4.6, null], "900 K": [6.6, 6.3, 6.3, null]}, "c": {"300 K": [0.8, 1.9, 8.2, null], "600 K": [2.6, 2.9, 7.8, null], "900 K": [4.5, 4.7, 7.9, null]}}, "undoped_seebeck_coefficient_microvolt_per_K": {"300 K": -66, "600 K": -86, "900 K": -82}, "undoped_seebeck_coefficient_with_scattering_by_density_of_states_microvolt_per_K": {"300 K": 89, "600 K": 23, "900 K": -7}, "undoped_seebeck_coefficient_by_axis_microvolt_per_K": {"a": {"300 K": -236, "600 K": -170, "900 K": -141}, "c": {"300 K": 137, "600 K": 97, "900 K": 92}}, "undoped_conductivity_over_relaxation_time_1e18_per_ohm_m_s": {"300 K": 0.53, "600 K": 2.7, "900 K": 5.9}, "undoped_conductivity_over_relaxation_time_by_axis_1e18_per_ohm_m_s": {"a": {"300 K": 0.43, "600 K": 2.8, "900 K": 6.6}, "c": {"300 K": 0.72, "600 K": 2.5, "900 K": 4.5}}, "undoped_carriers_of_each_sign_per_cm3": {"300 K": 2.8e+18, "600 K": 1.8e+19, "900 K": 4.4e+19}, "fermi_level_below_the_valence_band_top_eV": {"300 K": [0.0, 0.04, 0.17, null], "600 K": [0.02, 0.03, 0.15, null], "900 K": [0.03, 0.04, 0.13, null]}, "conductivity_mass_in_electron_masses": {"300 K": [0.29, 0.33, 0.5, null], "600 K": [0.44, 0.45, 0.52, null], "900 K": [0.52, 0.52, 0.55, null]}, "seebeck_mass_in_electron_masses": {"300 K": [0.32, 0.35, 0.56, null], "600 K": [0.47, 0.48, 0.56, null], "900 K": [0.54, 0.54, 0.57, null]}, "highest_power_factor_over_relaxation_time_1e10_W_per_m_K2_s": {"300 K": 3.2, "600 K": 9.0, "900 K": 14}, "doping_at_that_power_factor_per_cm3": {"300 K": 1e+20, "600 K": 2e+20, "900 K": 4e+20}, "seebeck_coefficient_at_that_power_factor_microvolt_per_K": {"300 K": 73, "600 K": 97, "900 K": 92}, "with_a_coefficient_of_at_least_100_microvolt_per_K": {"highest_power_factor_over_relaxation_time_1e10_W_per_m_K2_s": {"300 K": 2.8, "600 K": 8.9, "900 K": 14}, "doping_at_that_power_factor_per_cm3": {"300 K": 4e+19, "600 K": 2e+20, "900 K": 3e+20}, "seebeck_coefficient_at_that_power_factor_microvolt_per_K": {"300 K": 101, "600 K": 100, "900 K": 101}}, "gap_of_these_bands_eV": 0.07}, "structure": {"cell": {"a": 4.723, "c": 15.323}, "sites": [["Sr", "1a", 0, 0, 0], ["Mg", "1b", 0, 0, 0.5], ["Mg", "2d", "1/3", "2/3", 0.1981], ["Mg", "2d", "1/3", "2/3", 0.6747], ["Bi", "2d", "1/3", "2/3", 0.3935], ["Bi", "2d", "1/3", "2/3", 0.8673]], "relaxed_in": "r²SCAN+rVV10", "starting_structure": "a calculated one, made by putting other elements into a structure from the Materials Project or the Crystallography Open Database and relaxing it with the learned potential PET-OMat"}, "ground_state": {"method": "r²SCAN+rVV10", "program": "dft", "energy_above_hull_meV_per_atom": 4, "magnetic_order": "none"}, "notes_on_the_results": {"notes": ["The undoped crystal's own electrons and holes change the coefficient by 10 μV/K or more up to 10¹⁹ per cm³ at 300 K, up to 10²⁰ at 600 K and up to 10²⁰ at 900 K, and the second set's often at heavier doping and lower temperature too. Those values, of which some even have their sign reversed, hang on the gap, and on giving electrons and holes the same relaxation time. r²SCAN usually makes a gap too narrow. HSE06 gives these bands no gap.", "The bands have a gap of 0.07 eV, against a gap of 0.59 eV without spin–orbit coupling. A narrow gap or an overlap can change much with the method, and these results with it.", "The sums count the calculated bands' states within 1.2 eV of the band edges, with BoltzTraP2's limit on the Fermi function's argument (fd._FD_XMAX) set to 60. For the second set, our script finds the mean squared velocity at each energy in bins of 0.005 meV, on up to eight randomly shifted k-meshes.", "BoltzTraP2 interpolated the bands from 1,724 k-points that symmetry leaves distinct, and misses further points near the edges by about 2 meV. The crystal's lattice planes lie up to 15.3 Å apart, so each k-point near a band edge was put on a line of 16 across the zone, at right angles to those planes. As a check, the sums were repeated with lines of half as many, and with a Fourier series that is smoother from one line to the next, and on a coarser mesh of the interpolated bands, each time with other random shifts. That changes the given tables of Seebeck coefficients and conductivities by 5% or less, with a coefficient's size taken as at least 86 μV/K and at most 500.", "The undoped values hang on the gap, and the coefficient above all on the assumption that electrons and holes have the same relaxation time. At 300 and 600 K the two sets disagree even in its sign, so the bands alone don't settle it.", "A null Seebeck coefficient at one doping is where the Fermi level would lie over 0.5 eV beyond the gap, which wasn't calculated.", "The highest power factor is sought among the dopings of 10¹⁷ to 10²¹ per cm³ that give the coefficient the carriers' own sign, and leave the Fermi level within 0.5 eV of the gap. At 300, 600 and 900 K its coefficient is under 100 μV/K in size, so the carriers' own conduction of heat would leave a poor thermoelectric."]}, "run_times": {"this_property": ["r²SCAN single point, 2 runs (10 atoms): 4 s (36 k-points) and 11 s (144 k-points) on 4 vCPUs (AMD EPYC).", "r²SCAN single point with band energies (10 atoms, 98 k-points, bands at 70 k-points): 11 s on 16 vCPUs (AMD EPYC).", "r²SCAN single point with band energies, 3 runs (10 atoms, 98 k-points): from 8 s (bands at 5 k-points) to 13 s (bands at 21 k-points) on 4 vCPUs (AMD EPYC), summing to 34 s.", "r²SCAN+SOC single point with band energies, 4 runs (10 atoms, 72 k-points): from 8 s (bands at 19 k-points) to 71 s (bands at 130 k-points) on 16 vCPUs, summing to 2.6 min.", "r²SCAN+SOC single point with band energies, 6 runs (10 atoms, 72 k-points): from 57 s (bands at 237 k-points) to 2.4 min (bands at 236 k-points) on 16 vCPUs (Intel Xeon), summing to 8.5 min.", "BoltzTraP2, band interpolation and Boltzmann transport, 4 runs (10 atoms, 9 bands): from 22 s (872 irreducible k-points) to 46 s (1,724 irreducible k-points) on 4 vCPUs (AMD EPYC), summing to 2.6 min.", "Together these used 3.2 vCPU-hours."]}}